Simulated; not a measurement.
{"formula": "RbNiUS3", "space_group": "Cmcm", "property": "magnetic ground state among collinear orders", "method": {"name": "r²SCAN", "program": "dft", "known_error": "On compounds of Ce, Yb and the actinides in our tests, it told rightly whether a magnet has a net moment or is an antiferromagnet in 29 of 41, and gave moments to 30 of 43 that have no magnetic order. Its competing phases and elements may have used any of our builds. Put on one zero, their energies agreed within 0.13 meV per atom in nine of ten, but about one magnetic run in fifty ended in another state."}, "notes": ["The moments are spins alone, and a site's is that within a sphere whose radius is about 0.4 of its atom's shortest bond.", "A label such as S1 counts that element's sites, in the structure's order.", "The values with spin–orbit coupling rest on a further run, with no atom moved and the spins started along c. All the others leave it out. A small change in an actinide's spin doesn't show that the coupling matters little.", "The polarisation is averaged over about 0.1 eV.", "A partly filled 5f shell has several states in r²SCAN, and a calculation can end in one that is up to 0.1 eV per atom above the lowest, with another gap and another ranking of the magnetic orders.", "The moments on uranium are the spins alone, without the orbital moment, which opposes the spin and is usually as large or larger. The real moments on uranium, and their order, may be quite different, or they may vanish.", "Without a U, r²SCAN can turn an insulating sulfide or selenide with moments into a metal, as r²SCAN did GaV₄S₈ in our tests, though most such metals had no gap in HSE06 either.", "r²SCAN can give a metal moments that are too large, or that the real one lacks, and can choose the wrong order."], "caution": "Some of these results are doubtful; see the notes after them.", "structure": {"cell": {"a": 3.915, "b": 14.565, "c": 10.237}, "sites": [["Rb", "4c", 0, 0.2598, 0.25], ["Ni", "4c", 0, 0.5306, 0.25], ["U", "4a", 0, 0, 0], ["S", "4c", 0, 0.9481, 0.25], ["S", "8f", 0, 0.3819, 0.5667]], "relaxed_in": "r²SCAN", "starting_structure": "a calculated one from the Open Quantum Materials Database"}, "values": {"magnetic_order": "ferrimagnetic", "kind_of_order_is_decided_in_this_method": false, "net_moment_μB_per_formula_unit": 1.0, "magnetisation_T": 0.08, "site_moments_μB": {"Ni": -0.72, "U": 1.74, "S1": -0.1, "S2": -0.07}, "spin_polarisation_at_fermi_level_percent": 100, "whole_band_gap_of_the_insulating_spin_eV": 1.4, "with_spin_orbit": {"sizes_of_spin_moments_μB": {"Ni": 0.68, "U": 1.6}, "net_spin_moment_μB_per_formula_unit": 0.91}, "without_it_on_the_same_k_points": {"sizes_of_spin_moments_μB": {"Ni": 0.73, "U": 1.74}, "net_spin_moment_μB_per_formula_unit": 1.0}, "list_of_orders": [{"order": "spins opposed in all of the Ni–U pairs at 3.25 Å, none of the U–U pairs at 3.91 Å, none at 5.12 Å, none of the Ni–Ni pairs at 5.20 Å and none of the Ni–U pairs at 7.30 Å", "energy_meV_per_magnetic_atom": 0.0}, {"order": "the ground state's order (spins opposed in all of the Ni–U pairs at 3.25 Å, none of the U–U pairs at 3.91 Å, none at 5.12 Å, none of the Ni–Ni pairs at 5.20 Å and all of the Ni–U pairs at 7.30 Å)", "energy_meV_per_magnetic_atom": 0}, {"order": "spins opposed in half of the Ni–U pairs at 3.25 Å, none of the U–U pairs at 3.91 Å, all at 5.12 Å, none of the Ni–Ni pairs at 5.20 Å and half of the Ni–U pairs at 7.30 Å (0.5 μB on Ni)", "energy_meV_per_magnetic_atom": 27}]}, "ground_state": {"method": "r²SCAN", "program": "dft", "energy_above_hull_meV_per_atom": 0}, "notes_on_the_results": {"notes": ["By their coarse meshes of k-points, the list's energies can be several meV off.", "The magnetic order is undecided, since the lowest states are too close to rank with confidence. One of them has opposed spins and no net moment, and the values are for another. Spins are opposed in all of the Ni–U pairs at 3.25 Å and in none of the Ni–Ni pairs at 3.91 Å. The pairs that S bridges at over 140° are U–S–U at 5.12 Å (147°), all parallel.", "No state is clearly lower than this one, of those found from 13 collinear starts. The list's distances and energies, per Ni or U atom, are from rougher runs with fewer k-points, on the structure relaxed from parallel spins. Some spins of a parallel start turned over by themselves, so there is no relaxed parallel state to compare with. The list leaves out further states, from +34 up.", "It is a half-metal, with its gap in the minority spin. r²SCAN puts the filled 5f levels of uranium too high and the empty ones too low, which can close a gap, and then makes its magnetic order and spin polarisation unreliable."]}}